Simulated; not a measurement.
{"formula": "Rb2LaUSe4", "space_group": "P2/m", "property": "effective masses", "method": {"name": "r²SCAN+rVV10 without spin–orbit coupling or phonons, as the bare bands' conductivity masses, averaged over each edge's carriers at 300 K", "program": "The DFT code and BoltzTraP2 26.3.1", "known_error": "We have no test on magnets or on bands as narrow as its holes', whose masses depend strongly on the functional, and whose real carriers often hop as small polarons."}, "notes": ["A carrier's mass is the harmonic mean over directions.", "The distance to the next band is the least at one k-point, among the states within 0.1 eV of the edge.", "The moments are held in their order, which a real crystal may have lost at 300 K. Another order, even of nearly the same energy, can halve or double a heavy mass.", "Values are capped at 50 mₑ. A heavier mass is only rough, and the interpolation's noise can make it far too light.", "In reality an actinide's 5f bands are much changed by spin–orbit coupling and by correlation, which are left out, so the figures for any edge that is made of them are only a rough guide.", "The remaining notes are on the crystal's structure and ground state.", "A partly filled 5f shell has several states in r²SCAN, and a calculation can end in one that is up to 0.1 eV per atom above the lowest, with another gap and another ranking of the magnetic orders.", "The ground state's moments on uranium are the spins alone, without the orbital moments that spin–orbit coupling brings. The real moments on uranium, and their order, may be quite different, or they may vanish.", "r²SCAN puts the filled 5f levels of uranium too high and the empty ones too low, so the real gap may be much wider than r²SCAN's.", "The ground state's two gaps alone don't show whether spin–orbit coupling has inverted the bands.", "With spin–orbit coupling a gap in r²SCAN+rVV10 is usually too narrow, unless the bands are inverted, so it needn't be nearer the real one than the gap without.", "r²SCAN+rVV10 can choose the wrong magnetic order, or give one to a crystal that really has none."], "caution": "Some of these results are doubtful; see the notes after them.", "structure": {"cell": {"a": 7.608, "b": 4.389, "c": 8.283, "beta": 107.78}, "sites": [["Rb", "1a", 0, 0, 0], ["Rb", "1e", 0.5, 0.5, 0], ["La", "1f", 0, 0.5, 0.5], ["U", "1g", 0.5, 0, 0.5], ["Se", "2m", 0.2398, 0, 0.7042], ["Se", "2n", 0.2699, 0.5, 0.2972]], "relaxed_in": "r²SCAN+rVV10", "starting_structure": "a calculated one from the Alexandria database"}, "values": {"electron_mass_mₑ": 0.63, "electron_masses_by_direction_mₑ": {"at 2° from a": 0.51, "along b": 0.56, "at 2° from the normal to the ab plane": 1.0}, "electron_density_of_states_mass_mₑ": 0.99, "effective_density_of_conduction_states_at_300_K_per_cm3": 2.5e+19, "distance_to_the_next_conduction_band_of_its_spin_eV": 0.02, "hole_mass_mₑ": 3.1, "hole_masses_by_direction_mₑ": {"along a": 1.3, "along b": 5.1, "normal to the ab plane": "over 50"}, "hole_density_of_states_mass_mₑ": 4.2, "effective_density_of_valence_states_at_300_K_per_cm3": 2.2e+20, "distance_to_the_next_valence_band_of_its_spin_eV": 0.01}, "ground_state": {"method": "r²SCAN+rVV10", "program": "dft", "energy_above_hull_meV_per_atom": 1, "magnetic_order": "antiferromagnetic"}, "notes_on_the_results": {"notes": ["Spin–orbit coupling, which is left out, takes much of r²SCAN+rVV10's gap, so the real masses may be far from these, and even several times lighter.", "Holes: 1.31 mₑ along a, 5.11 along b and over 2100 normal to the ab plane, with a harmonic mean of 3.12. Their density-of-states mass, with all bands and valleys, is 4.23 mₑ. At the edge's own wavevector, the next band of its spin lies 0.09 eV lower. Among the states within 0.1 eV of the edge, that vertical distance falls to about 0.01 eV.", "The gap of these bands, 0.40 eV, is well under HSE06's, 0.97, so their edges may be other states than the real ones, or have other shapes.", "The magnetic cell is twice as large as the crystal's primitive cell. That folds the bands, so the next band can be the same one, brought from another wavevector."]}, "run_times": {"this_property": ["r²SCAN+rVV10 single point with band energies, 6 runs (16 atoms, 80 k-points, spin-polarised): from 5.1 min (bands at 36 k-points) to 16 min (bands at 320 k-points) on 16 vCPUs, summing to 70 min.", "BoltzTraP2, band interpolation and Boltzmann transport (16 atoms, 14 bands, 678 irreducible k-points): 15 s on 4 vCPUs (Intel Xeon).", "Together these used 19 vCPU-hours."]}}